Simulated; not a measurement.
{"title": "The resistivity that dilute Ge adds to RuAl", "method": "Plane-wave PAW DFT in our DFT code, at 570 eV with a Fermi–Dirac smearing of 0.1 eV. In a small cell of 64 sites, r²SCAN relaxed each defect from one or more shaken starts with no symmetry, and the lowest end was searched for lower electronic and magnetic states in each functional but LAK, which is run without spin, and only where r²SCAN finds no moment. A moment that gains under 0.01 eV is dropped. That form, and up to two within 0.2 eV of it, were then relaxed with their symmetry held in a large cell of 216 sites at the crystal's own lattice, which chose between them. The resistivity is that of a lone defect in the infinite metal, to all orders in the large cell's self-consistent potential (on 4×4×4 k-points), and is averaged over its equivalent sites and orientations. One at.% is one defect for each 100 of the crystal's atoms. PBEsol, RPBE and LAK take the same structure, scaled to their own volume of the crystal. It's the cold, dilute limit, with no phonons, clusters or Kondo effect, and with no spin–orbit coupling unless that is named.", "our tests": "In our r²SCAN tests on about ten symmetric defects in six good metals, a denser mesh or a smearing of 0.04 eV changed the resistivity by at most 2%, and a cell of half the size by at most 4% (or 5% for one very weak scatterer). On 28 impurities' places, about twice as many fresh starts of the same kinds found nothing lower by more than about 0.01 eV, but other kinds of start often did. The functionals' spread is no bound on the error. Where H, B, C, N, O, F, P, S, Cl or Ar stands for a host atom, it was also searched from farther off that site. That found a lower form or pair at about one site in five, as their records say. Other guests had that search only in a few roomy hosts. About 600 of the searched sites also had a wider search in VASP, which led to a still lower form or pair at about 4% of them, so some of the rest probably have one too.", "lab check": "This method passed its lab check on elemental metals. The main method differed from the measured residual resistivities of 67 solutes and vacancies, in 12 elemental metals, by 30% on average, where our limit for passing is 35%. The 6 vacancies were off by a factor of 1.6 on average (5 too high), and the 12 solutes in cobalt by a factor of 1.6 on average (11 too low). The worst was a magnetic solute, too low by a factor of 4.9 in r²SCAN, but within a quarter in three other functionals. The main method differed from 6 less certain values, among them Ru's only two, by a factor of 2.3 on average. We found no measurement for Rh, Ir or a compound.", "host": {"formula": "RuAl", "structure": "CsCl type", "space group": "Pm-3m (221)", "a, b and c in r²SCAN, Å": [2.984, 2.984, 2.984]}, "defects": [{"defect": "Ge on the Ru site", "the added resistivity in the dilute limit, in µΩ·cm per at.%, as a mean over directions": {"r²SCAN": 7.03, "PBEsol": 7.27, "RPBE": 7.35, "LAK": 6.79}, "the methods' range, as % of their mean": 8, "that resistivity from the small cell, in r²SCAN": {"relaxed": 6.9, "with the host's atoms left on their sites": 8.26}, "the relaxed defect, in r²SCAN": {"nearest atoms' distances from it, Å (and those of their sites in the perfect crystal)": ["8 Al at 2.73 (2.58)", "6 Ru at 2.89 (2.98)"], "largest move of a host atom, Å": 0.15, "swelling of the crystal at a fixed number of sites, Å³, from the stress": 3.2, "Bader charge, e": -0.86, "host atoms' median Bader charges, e": {"Ru": -2.12, "Al": 2.12}}, "search": {"starts": 1}, "doubts": ["Some of these results are doubtful; see the notes after them."], "notes_on_the_results": {"doubts": ["In r²SCAN it lies 0.3 eV above two separate defects, Ge on the Al site and Al on the Ru site, so it's probably only metastable against parting into those."]}}, {"defect": "Ge on the Al site", "the added resistivity in the dilute limit, in µΩ·cm per at.%, as a mean over directions": {"r²SCAN": 0.403, "PBEsol": 0.363, "RPBE": 0.37, "LAK": 0.465}, "the methods' range, as % of their mean": 25, "that resistivity from the small cell, in r²SCAN": {"relaxed": 0.446, "with the host's atoms left on their sites": 0.184}, "the relaxed defect, in r²SCAN": {"nearest atoms' distances from it, Å (and those of their sites in the perfect crystal)": ["8 Ru at 2.55 (2.58)", "6 Al at 3.03 (2.98)"], "largest move of a host atom, Å": 0.04, "swelling of the crystal at a fixed number of sites, Å³, from the stress": 0.0, "Bader charge, e": 0.24, "host atoms' median Bader charges, e": {"Ru": -2.12, "Al": 2.12}}, "search": {"starts": 1}}], "where it sits": {"about": "Each place's energy over the lowest one's, in eV, with any host atom that it replaces returned to the crystal. Vibrations are left out, and this doesn't say how much dissolves. The energies depend on the host's chemical potentials, and are given at the two outer bounds, where one of its own point defects costs nothing. A compound that forms a second phase first can stop an eV or more short of either. A functional is left out if those defects lack it, or if in it they would form by themselves. A place that is lowest at both bounds is lowest at any composition, and otherwise these don't settle it.", "at the bound that is rich in Ru": {"on the Ru site": {"r²SCAN": 2.24, "PBEsol": 2.6, "RPBE": 2.34}, "on the Al site": {"r²SCAN": 0.0, "PBEsol": 0.0, "RPBE": 0.0}}, "at the bound that is rich in Al": {"on the Ru site": {"r²SCAN": 0.34, "PBEsol": 0.33, "RPBE": 0.25}, "on the Al site": {"r²SCAN": 0.0, "PBEsol": 0.0, "RPBE": 0.0}}, "halfway between those": {"on the Ru site": {"r²SCAN": 1.29, "PBEsol": 1.46, "RPBE": 1.3}, "on the Al site": {"r²SCAN": 0.0, "PBEsol": 0.0, "RPBE": 0.0}}}, "series": ["The resistivity of Ge in place of an atom in conductors for wiring", "The resistivity of foreign atoms on the Ru site of RuAl", "The resistivity of foreign atoms on the Al site of RuAl"], "structures, in r²SCAN": {"crystal": {"primitive vectors, Å": [[2.9836, 0.0, 0.0], [0.0, 2.9836, 0.0], [0.0, 0.0, 2.9836]], "atoms, Å": ["Ru 0 0 0", "Al 1.4918 1.4918 1.4918"], "supercell, in primitive vectors": [[3, 3, 3], [-3, 3, -3], [-3, -3, 3]]}, "Ge on the Ru site": {"place in the crystal, Å": [0.0, 0.0, 0.0], "nearest atoms, from there": ["Ge 0 0 0", "Al 1.576 -1.576 -1.576", "Al -1.576 1.576 1.576", "Al 1.576 1.576 1.576", "Al 1.576 1.576 -1.576", "Al 1.576 -1.576 1.576", "Al -1.576 -1.576 -1.576", "Al -1.576 -1.576 1.576", "Al -1.576 1.576 -1.576", "Ru 2.891 0 0", "Ru -2.891 0 0", "Ru 0 0 2.891", "Ru 0 0 -2.891", "Ru 0 2.891 0", "Ru 0 -2.891 0", "Ru 0 2.986 -2.986", "Ru 0 -2.986 2.986", "Ru 0 -2.986 -2.986", "Ru 2.986 2.986 0", "Ru 2.986 -2.986 0", "Ru 2.986 0 2.986", "Ru 2.986 0 -2.986", "Ru -2.986 0 2.986", "Ru -2.986 2.986 0", "Ru 0 2.986 2.986", "Ru -2.986 -2.986 0", "Ru -2.986 0 -2.986"]}, "Ge on the Al site": {"place in the crystal, Å": [1.492, 1.492, 1.492], "nearest atoms, from there": ["Ge 0 0 0", "Ru 1.475 -1.475 -1.475", "Ru 1.475 1.475 -1.475", "Ru 1.475 -1.475 1.475", "Ru -1.475 -1.475 -1.475", "Ru -1.475 -1.475 1.475", "Ru -1.475 1.475 -1.475", "Ru -1.475 1.475 1.475", "Ru 1.475 1.475 1.475", "Al 3.027 0 0", "Al -3.027 0 0", "Al 0 0 3.027", "Al 0 0 -3.027", "Al 0 3.027 0", "Al 0 -3.027 0", "Al 0 2.979 -2.979", "Al 0 -2.979 2.979", "Al 0 -2.979 -2.979", "Al 2.979 2.979 0", "Al 2.979 -2.979 0", "Al 2.979 0 2.979", "Al 2.979 0 -2.979", "Al -2.979 0 2.979", "Al -2.979 2.979 0", "Al 0 2.979 2.979", "Al -2.979 -2.979 0", "Al -2.979 0 -2.979"]}}, "run_times": ["r²SCAN relaxation of the perfect crystal in our DFT code (2 atoms): 7 s on 8 vCPUs (AMD EPYC).", "r²SCAN relaxations from several starts, without symmetry, in our DFT code, 2 runs (64 atoms): 308 to 686 s each on 16 vCPUs (AMD EPYC, Intel Xeon Platinum 8488C).", "r²SCAN search for lower electronic states in our DFT code, 2 runs (64 atoms): 187 to 514 s each on 16 vCPUs (AMD EPYC, AMD EPYC 9755).", "PBEsol stresses of the perfect crystal, for its volume, in our DFT code (2 atoms): 9 s on 8 vCPUs (AMD EPYC).", "PBEsol search for lower electronic states in our DFT code, 2 runs (64 atoms): 106 to 175 s each on 16 vCPUs (Intel Xeon).", "RPBE stresses of the perfect crystal, for its volume, in our DFT code (2 atoms): 11 s on 8 vCPUs (AMD EPYC).", "RPBE search for lower electronic states in our DFT code, 2 runs (64 atoms): 71 to 86 s each on 16 vCPUs (AMD EPYC).", "r²SCAN relaxation in our DFT code, 2 runs (216 atoms): 76 to 160 s each on 16 vCPUs (AMD EPYC, AMD EPYC 9755).", "r²SCAN residual resistivity in our DFT code, 6 runs (64 to 216 atoms): 34 to 903 s each on 16 vCPUs (AMD EPYC, Intel Xeon).", "PBEsol residual resistivity in our DFT code, 2 runs (216 atoms): 210 to 330 s each on 16 vCPUs (AMD EPYC, Intel Xeon 6975P-C).", "RPBE residual resistivity in our DFT code, 2 runs (216 atoms): 187 to 479 s each on 16 vCPUs (AMD EPYC, Intel Xeon).", "LAK stresses of the perfect crystal, for its volume, in our DFT code (2 atoms): 10 s on 8 vCPUs (AMD EPYC).", "LAK residual resistivity in our DFT code, 2 runs (216 atoms): 334 to 446 s each on 16 vCPUs (AMD EPYC, Intel Xeon).", "r²SCAN single point on the perfect supercell in our DFT code, 2 runs (64 to 216 atoms): 7 to 30 s each on 16 vCPUs (AMD EPYC).", "PBEsol single point on the perfect supercell in our DFT code (216 atoms): 22 s on 16 vCPUs (AMD EPYC).", "RPBE single point on the perfect supercell in our DFT code (216 atoms): 27 s on 16 vCPUs (AMD EPYC).", "r²SCAN stresses of the perfect crystal, for its volume, in our DFT code (2 atoms): 10 s on 8 vCPUs (AMD EPYC)."]}